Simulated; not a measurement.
{"formula": "Fr2TlSbBr6", "space_group": "Fm-3m", "property": "spin–orbit splittings at the band edges", "method": {"name": "r²SCAN with spin–orbit coupling", "program": "dft", "known_error": "In our tests on 11 semiconductors with no atom heavier than tellurium, r²SCAN's split-off energies were typically 5% under the measured ones (in Carrier and Wei, arXiv:cond-mat/0403409), while its gaps are usually too narrow, and its spin splittings have had only one test against measurement (Sakano et al., arXiv:1205.3005)."}, "notes": ["The bands, and so the gap, were made self-consistent with spin–orbit coupling, with no atom moved.", "The crystal has an inversion, which with time reversal keeps every level twofold, so no band's spins are split.", "The remaining notes are on the crystal's structure and ground state.", "Nearly all the compounds of Fr from which the hull is built are copies of like elements' compounds, so a missing competing phase is likelier than usual.", "Without spin–orbit coupling, the gap in r²SCAN+rVV10 of a halide of Tl or Pb is typically about 10% too narrow.", "With spin–orbit coupling a gap in r²SCAN+rVV10 is usually too narrow, so it needn't be nearer the real one than the gap without."], "values": {"r²SCAN_gap_without_the_coupling_eV": 1.13, "r²SCAN_gap_with_the_coupling_eV": 0.51, "valence_top_at": "Γ", "conduction_bottom_at": "Γ", "valence_spin_splitting_meV": 0, "valence_spin_splitting_coefficient_α_eV_Å": 0, "conduction_split_off_energy_eV": 0.83, "conduction_spin_splitting_meV": 0, "conduction_spin_splitting_coefficient_α_eV_Å": 0}, "structure": {"cell": {"a": 11.704}, "sites": [["Fr", "8c", 0.25, 0.25, 0.25], ["Tl", "4a", 0, 0, 0], ["Sb", "4b", 0.5, 0.5, 0.5], ["Br", "24e", 0.2621, 0, 0]], "relaxed_in": "r²SCAN+rVV10", "starting_structure": "a guess, made by putting other elements into another crystal's structure, with its cell estimated from like compounds, by learned potentials and a fit to DFT's volumes"}, "ground_state": {"method": "r²SCAN+rVV10", "program": "dft", "energy_above_hull_meV_per_atom": 29, "magnetic_order": "none"}, "notes_on_the_results": {"notes": ["Without the coupling, the conduction edge at Γ is a threefold level. With it, the edge there is twofold, counting spins, and a fourfold level lies 830 meV higher, which is the split-off energy.", "Without the coupling, the valence edge isn't a threefold level that lies clear of the other bands, so it gets no split-off energy."]}, "run_times": {"this_property": ["r²SCAN single point, 2 runs (10 atoms): 4 s (3×3×3 k-mesh) and 6 s (5×5×5 k-mesh) on 4 vCPUs (AMD EPYC).", "r²SCAN single point with band energies, 2 runs (10 atoms, 3×3×3 k-mesh): 10 s (bands at 22 k-points) and 10 s (bands at 2 k-points) on 4 vCPUs.", "r²SCAN+SOC single point with band energies (10 atoms, 3×3×3 k-mesh, with a search for the band edges over many further k-points): 25 s on 16 vCPUs (AMD EPYC).", "Together these used 8.7 vCPU-minutes."]}}